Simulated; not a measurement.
{"series": "Core levels after adsorption of the methylaluminium chlorides on bare RuAl(110)", "what_changes": "the number of Cl", "about": "These values are gathered from the members' own records, and the series may have further members that aren't given here. A pair of members is compared in the methods that have both. The methods disagree on it if two put it in opposite orders, each by more than any stated margin, and it's otherwise too close to tell if one is within that margin. Signs are counted likewise. A percentage is null where the mean size is within the margin. Agreement between methods doesn't show that they're right.", "quantities": [{"quantity": "Al 2p3/2 binding energy from the Fermi level, in eV", "methods_and_checks": ["Plane-wave PAW DFT in VASP 6.6.1, as the difference of total energies with and without a core hole, corrected on a surface for the hole's periodic images. Each functional takes the same structure, which r²SCAN+rVV10 in our DFT code relaxed, mostly from a learned potential's proposal. Each element's binding energies are tied to one measured line, so the functionals' agreement on their size shows little, and it's their changes between members that test them. The runs have a frozen core, and on our test molecules r²SCAN's 2p shifts of Al, Si, P and S were on average 6 to 7% larger than all-electron PySCF's, by up to 0.6 eV, and some metals' were off by as large a share or more. A small shift whose initial- and final-state parts nearly cancel can be off by a larger one. A member with unlike atoms of an element gives the sort that its note names. Unless the quantity names an element, that atom can be of another element from one member to the next, as the one that binds comes first. Outside metals each face has its own zero, its vacuum level, so a change of binding energy between faces includes that of their potentials, and spectra wouldn't show it as it stands. Members can differ in their site and coverage, and their own records have the known errors."], "members": [{"member": "AlMe3", "note": "2p3/2 of Al in AlMe3, bonded to 3 C, and to 2 Ru and Al of the surface; its sort is unchecked against measurements", "r²SCAN": 72.75, "RPBE": 72.79, "PBEsol": 72.72}, {"member": "AlMe2Cl", "note": "2p3/2 of Al in AlMe2Cl, bonded to 2 C and Cl, and to 2 Ru and Al of the surface; its sort is unchecked against measurements", "r²SCAN": 72.94, "RPBE": 72.96, "PBEsol": 72.89}, {"member": "AlMeCl2", "note": "2p3/2 of Al in AlMeCl2, bonded to C and 2 Cl, and to 2 Ru and Al of the surface; its sort is unchecked against measurements", "r²SCAN": 73.22, "RPBE": 73.21, "PBEsol": 73.15}, {"member": "AlCl3", "note": "2p3/2 of Al in AlCl3, bonded to 3 Cl, and to 2 Ru and Al of the surface; its sort is unchecked against measurements", "r²SCAN": 73.93, "RPBE": 73.87, "PBEsol": 73.79}], "agreement": {"margin": 0.1, "all methods": {"on_each_member's_sign": {"agree": 4, "disagree": 0}, "on_each_pair's_order": {"agree": 6, "disagree": 0}}, "RPBE against r²SCAN": {"on_each_member's_sign": {"agree": 4, "disagree": 0}, "on_each_pair's_order": {"agree": 6, "disagree": 0}, "mean_difference": -0.0025, "mean_absolute_difference_as_percent_of_the_mean_size": 0.0, "mean_absolute_difference_in_changes_between_members_as_percent_of_their_mean_size": 8.6}, "PBEsol against r²SCAN": {"on_each_member's_sign": {"agree": 4, "disagree": 0}, "on_each_pair's_order": {"agree": 6, "disagree": 0}, "mean_difference": -0.0725, "mean_absolute_difference_as_percent_of_the_mean_size": 0.1, "mean_absolute_difference_in_changes_between_members_as_percent_of_their_mean_size": 9.2}}}, {"quantity": "shift of the named atom's line from the free molecule's, in eV", "methods_and_checks": ["Plane-wave PAW DFT in VASP 6.6.1, as the difference of total energies with and without a core hole, corrected on a surface for the hole's periodic images. Each functional takes the same structure, which r²SCAN+rVV10 in our DFT code relaxed, mostly from a learned potential's proposal. Each element's binding energies are tied to one measured line, so the functionals' agreement on their size shows little, and it's their changes between members that test them. The runs have a frozen core, and on our test molecules r²SCAN's 2p shifts of Al, Si, P and S were on average 6 to 7% larger than all-electron PySCF's, by up to 0.6 eV, and some metals' were off by as large a share or more. A small shift whose initial- and final-state parts nearly cancel can be off by a larger one. A member with unlike atoms of an element gives the sort that its note names. Unless the quantity names an element, that atom can be of another element from one member to the next, as the one that binds comes first. Outside metals each face has its own zero, its vacuum level, so a change of binding energy between faces includes that of their potentials, and spectra wouldn't show it as it stands. Members can differ in their site and coverage, and their own records have the known errors."], "members": [{"member": "AlMe3", "note": "2p3/2 of Al in AlMe3, bonded to 3 C, and to 2 Ru and Al of the surface; counted from free AlMe3's Al bonded to 3 C; its sort is unchecked against measurements", "r²SCAN": -1.85, "RPBE": -1.91, "PBEsol": -1.8}, {"member": "AlMe2Cl", "note": "2p3/2 of Al in AlMe2Cl, bonded to 2 C and Cl, and to 2 Ru and Al of the surface; counted from free AlMe2Cl's Al bonded to 2 C and Cl; its sort is unchecked against measurements", "r²SCAN": -2.77, "RPBE": -2.8, "PBEsol": -2.68}, {"member": "AlMeCl2", "note": "2p3/2 of Al in AlMeCl2, bonded to C and 2 Cl, and to 2 Ru and Al of the surface; counted from free AlMeCl2's Al bonded to C and 2 Cl; its sort is unchecked against measurements", "r²SCAN": -3.58, "RPBE": -3.57, "PBEsol": -3.44}, {"member": "AlCl3", "note": "2p3/2 of Al in AlCl3, bonded to 3 Cl, and to 2 Ru and Al of the surface; counted from free AlCl3's Al bonded to 3 Cl; its sort is unchecked against measurements", "r²SCAN": -3.97, "RPBE": -3.94, "PBEsol": -3.81}], "agreement": {"margin": 0.1, "all methods": {"on_each_member's_sign": {"agree": 4, "disagree": 0}, "on_each_pair's_order": {"agree": 6, "disagree": 0}}, "RPBE against r²SCAN": {"on_each_member's_sign": {"agree": 4, "disagree": 0}, "on_each_pair's_order": {"agree": 6, "disagree": 0}, "mean_difference": -0.0125, "mean_absolute_difference_as_percent_of_the_mean_size": 1.1, "mean_absolute_difference_in_changes_between_members_as_percent_of_their_mean_size": 4.3}, "PBEsol against r²SCAN": {"on_each_member's_sign": {"agree": 4, "disagree": 0}, "on_each_pair's_order": {"agree": 6, "disagree": 0}, "mean_difference": 0.11, "mean_absolute_difference_as_percent_of_the_mean_size": 3.6, "mean_absolute_difference_in_changes_between_members_as_percent_of_their_mean_size": 5.3}}}, {"quantity": "C 1s binding energy from the Fermi level, in eV", "methods_and_checks": ["Plane-wave PAW DFT in VASP 6.6.1, as the difference of total energies with and without a core hole, corrected on a surface for the hole's periodic images. Each functional takes the same structure, which r²SCAN+rVV10 in our DFT code relaxed, mostly from a learned potential's proposal. Each element's binding energies are tied to one measured line, so the functionals' agreement on their size shows little, and it's their changes between members that test them. The runs have a frozen core, and on our test molecules r²SCAN's 2p shifts of Al, Si, P and S were on average 6 to 7% larger than all-electron PySCF's, by up to 0.6 eV, and some metals' were off by as large a share or more. A small shift whose initial- and final-state parts nearly cancel can be off by a larger one. A member with unlike atoms of an element gives the sort that its note names. Unless the quantity names an element, that atom can be of another element from one member to the next, as the one that binds comes first. Outside metals each face has its own zero, its vacuum level, so a change of binding energy between faces includes that of their potentials, and spectra wouldn't show it as it stands. Members can differ in their site and coverage, and their own records have the known errors."], "members": [{"member": "AlMe3", "note": "1s of C in AlMe3, bonded to 3 H and Al, and to Ru of the surface; its sort is unchecked against measurements", "r²SCAN": 283.76, "RPBE": 283.84, "PBEsol": 283.89}, {"member": "AlMe2Cl", "note": "1s of C in AlMe2Cl, bonded to 3 H and Al, and to Ru of the surface; its sort is unchecked against measurements", "r²SCAN": 283.73, "RPBE": 283.81, "PBEsol": 283.85}, {"member": "AlMeCl2", "note": "1s of C in AlMeCl2, bonded to 3 H and Al; its sort is unchecked against measurements", "r²SCAN": 282.96, "RPBE": 283.05, "PBEsol": 283.06}], "agreement": {"margin": 0.1, "all methods": {"on_each_member's_sign": {"agree": 3, "disagree": 0}, "on_each_pair's_order": {"agree": 2, "disagree": 0, "too_close_to_tell": 1}}, "RPBE against r²SCAN": {"on_each_member's_sign": {"agree": 3, "disagree": 0}, "on_each_pair's_order": {"agree": 2, "disagree": 0, "too_close_to_tell": 1}, "mean_difference": 0.0833, "mean_absolute_difference_as_percent_of_the_mean_size": 0.0, "mean_absolute_difference_in_changes_between_members_as_percent_of_their_mean_size": 1.3}, "PBEsol against r²SCAN": {"on_each_member's_sign": {"agree": 3, "disagree": 0}, "on_each_pair's_order": {"agree": 2, "disagree": 0, "too_close_to_tell": 1}, "mean_difference": 0.117, "mean_absolute_difference_as_percent_of_the_mean_size": 0.0, "mean_absolute_difference_in_changes_between_members_as_percent_of_their_mean_size": 3.7}}}, {"quantity": "shift from the substrate's own line, of a surface atom that the species has changed, in eV", "methods_and_checks": ["Plane-wave PAW DFT in VASP 6.6.1, as the difference of total energies with and without a core hole, corrected on a surface for the hole's periodic images. Each functional takes the same structure, which r²SCAN+rVV10 in our DFT code relaxed, mostly from a learned potential's proposal. Each element's binding energies are tied to one measured line, so the functionals' agreement on their size shows little, and it's their changes between members that test them. The runs have a frozen core, and on our test molecules r²SCAN's 2p shifts of Al, Si, P and S were on average 6 to 7% larger than all-electron PySCF's, by up to 0.6 eV, and some metals' were off by as large a share or more. A small shift whose initial- and final-state parts nearly cancel can be off by a larger one. A member with unlike atoms of an element gives the sort that its note names. Unless the quantity names an element, that atom can be of another element from one member to the next, as the one that binds comes first. Outside metals each face has its own zero, its vacuum level, so a change of binding energy between faces includes that of their potentials, and spectra wouldn't show it as it stands. Members can differ in their site and coverage, and their own records have the known errors."], "members": [{"member": "AlMe3", "note": "3d5/2 of surface Ru bonded to 6 Al and 4 Ru, and to C and Al of the species; its sort is unchecked against measurements", "r²SCAN": 0.25, "RPBE": 0.22, "PBEsol": 0.22}, {"member": "AlMe2Cl", "note": "3d5/2 of surface Ru bonded to 6 Al and 4 Ru, and to C and Al of the species; its sort is unchecked against measurements", "r²SCAN": 0.26, "RPBE": 0.23, "PBEsol": 0.23}, {"member": "AlMeCl2", "note": "3d5/2 of surface Ru bonded to 6 Al and 4 Ru, and to Cl and Al of the species; its sort is unchecked against measurements", "r²SCAN": 0.14, "RPBE": 0.13, "PBEsol": 0.14}, {"member": "AlCl3", "note": "3d5/2 of surface Ru bonded to 6 Al and 4 Ru, and to Cl and Al of the species; its sort is unchecked against measurements", "r²SCAN": 0.14, "RPBE": 0.12, "PBEsol": 0.13}], "agreement": {"margin": 0.1, "all methods": {"on_each_member's_sign": {"agree": 4, "disagree": 0}, "on_each_pair's_order": {"agree": 0, "disagree": 0, "too_close_to_tell": 6}}, "RPBE against r²SCAN": {"on_each_member's_sign": {"agree": 4, "disagree": 0}, "on_each_pair's_order": {"agree": 1, "disagree": 0, "too_close_to_tell": 5}, "mean_difference": -0.0225, "mean_absolute_difference_as_percent_of_the_mean_size": 11.4, "mean_absolute_difference_in_changes_between_members_as_percent_of_their_mean_size": null}, "PBEsol against r²SCAN": {"on_each_member's_sign": {"agree": 4, "disagree": 0}, "on_each_pair's_order": {"agree": 0, "disagree": 0, "too_close_to_tell": 6}, "mean_difference": -0.0175, "mean_absolute_difference_as_percent_of_the_mean_size": 8.9, "mean_absolute_difference_in_changes_between_members_as_percent_of_their_mean_size": null}}}, {"quantity": "Cl 2p3/2 binding energy from the Fermi level, in eV", "methods_and_checks": ["Plane-wave PAW DFT in VASP 6.6.1, as the difference of total energies with and without a core hole, corrected on a surface for the hole's periodic images. Each functional takes the same structure, which r²SCAN+rVV10 in our DFT code relaxed, mostly from a learned potential's proposal. Each element's binding energies are tied to one measured line, so the functionals' agreement on their size shows little, and it's their changes between members that test them. The runs have a frozen core, and on our test molecules r²SCAN's 2p shifts of Al, Si, P and S were on average 6 to 7% larger than all-electron PySCF's, by up to 0.6 eV, and some metals' were off by as large a share or more. A small shift whose initial- and final-state parts nearly cancel can be off by a larger one. A member with unlike atoms of an element gives the sort that its note names. Unless the quantity names an element, that atom can be of another element from one member to the next, as the one that binds comes first. Outside metals each face has its own zero, its vacuum level, so a change of binding energy between faces includes that of their potentials, and spectra wouldn't show it as it stands. Members can differ in their site and coverage, and their own records have the known errors."], "members": [{"member": "AlMe2Cl", "note": "2p3/2 of Cl in AlMe2Cl, bonded to Al, and to Ru of the surface; its sort is unchecked against measurements", "r²SCAN": 198.73, "RPBE": 198.77, "PBEsol": 198.8}, {"member": "AlMeCl2", "note": "2p3/2 of Cl in AlMeCl2, bonded to Al, and to Ru of the surface; its sort is unchecked against measurements", "r²SCAN": 198.75, "RPBE": 198.79, "PBEsol": 198.81}, {"member": "AlCl3", "note": "2p3/2 of Cl in AlCl3, bonded to Al, and to Ru of the surface; its sort is unchecked against measurements", "r²SCAN": 198.86, "RPBE": 198.89, "PBEsol": 198.92}], "agreement": {"margin": 0.1, "all methods": {"on_each_member's_sign": {"agree": 3, "disagree": 0}, "on_each_pair's_order": {"agree": 1, "disagree": 0, "too_close_to_tell": 2}}, "RPBE against r²SCAN": {"on_each_member's_sign": {"agree": 3, "disagree": 0}, "on_each_pair's_order": {"agree": 1, "disagree": 0, "too_close_to_tell": 2}, "mean_difference": 0.0367, "mean_absolute_difference_as_percent_of_the_mean_size": 0.0, "mean_absolute_difference_in_changes_between_members_as_percent_of_their_mean_size": null}, "PBEsol against r²SCAN": {"on_each_member's_sign": {"agree": 3, "disagree": 0}, "on_each_pair's_order": {"agree": 2, "disagree": 0, "too_close_to_tell": 1}, "mean_difference": 0.0633, "mean_absolute_difference_as_percent_of_the_mean_size": 0.0, "mean_absolute_difference_in_changes_between_members_as_percent_of_their_mean_size": null}}}]}